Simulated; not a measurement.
{"guest": "P", "face": "Al₃Sc(111)", "about": "P on the face and between the atoms under it. That bears on whether it gathers at the face of a growing film of Al3Sc, or is buried in it. The face was cut from the crystal with a = 4.09 Å, with Al and Sc outermost.", "coverage": "1 P atom in the cell, or 1.1 on each nm²", "method": "Plane-wave PAW DFT in VASP 6.6.1, with its usual datasets at 450 eV. rev-vdW-DF2 made the structures, from the proposals of the learned potential PET-MAD. RPBE, BEEF-vdW and r²SCAN+rVV10 are single points on those, with all lengths scaled to each one's own lattice. The face is an ideal one, in a small cell with no other defect, and energies are electronic unless they say otherwise. The slab is Al54Sc18, 12.0 Å thick with its lowest 24 atoms held, in a cell of 0.87 nm² by 25.3 Å. Its k-mesh is 2×2 shifted for structures and 4×4 shifted for energies, which are extrapolated from a Gaussian smearing of 0.2 eV, and have a dipole correction. The slab's runs have no spin, and each state was tested for a magnet from one start in rev-vdW-DF2. Against rev-vdW-DF2's, lengths are +1.1% in RPBE, +0.1% in BEEF-vdW, -0.3% in r²SCAN+rVV10. A depth is measured from the surface that a ball of radius 4 Å traces as it rolls over the film's nuclei. An atom is on the face where that is negative, shallow down to 2.15 Å, and deep from there to 4.3 Å.", "search": "PET-MAD relaxed 108 starts of the atom, on the face and under it, and found 7 minima that leave the other atoms on their sites. DFT relaxed the lowest few of each zone, and also started in up to three shallow holes where PET-MAD has no minimum. A zone's state is the lowest that ended there. Any structure in which whole planes of the film had slid was set aside, even if lower, since these values are for the unfaulted film. PET-MAD then tried 38 bands between near minima, and 48 pushes of the atom. A top is the highest saddle that DFT converged on the lowest route that was found between two states, and was followed down on both sides. A route may begin at any site on the face whose depth is less than −0.8 Å, since moves along the face are taken to be easier. A lower state or route may exist, and a hop this near the face needn't have the bulk's barrier. Last, as a test, each buried state with a film atom over 0.6 Å off its clean site was shaken at random, by about 0.08 Å an atom, and relaxed again. One such shake can miss an unstable state.", "known_errors": ["Our check against measurements, mostly quoted ones, had only lone atoms in pure metals, with no halogen and only two on a lattice site. It added the interstitials' zero-point energies. For the deepest H's energy against the enthalpy of solution in the bulk, in 14 cases (H), rev-vdW-DF2 was off by a mean 0.11 eV (24% of their mean size), and by 21% in the changes between them, which met our mark. The first figure is 42% in RPBE, 52% in BEEF-vdW and 23% in r²SCAN+rVV10. For the face's state against the deepest, beside the enthalpy of segregation, in 15 cases (C, S, Si and H), rev-vdW-DF2 was off by a mean 0.29 eV (23% of their mean size), and by 56% in the changes between them, which missed our mark. The first figure is 25% in RPBE, 25% in BEEF-vdW and 30% in r²SCAN+rVV10. Those on a lattice site were off by 0.70 eV (50%) and 0.75 eV (79%), against measurements that we had marked beforehand as weak.", "For the barriers against measured ones, most of which are of diffusion in the bulk and were set beside the inner hop's, in 15 cases (C, H, N and O), rev-vdW-DF2 was off by a mean 0.24 eV (18% of their mean size), and by 34% in the changes between them, which missed our mark. The first figure is 17% in RPBE, 19% in BEEF-vdW and 19% in r²SCAN+rVV10.", "In random samples, the differences between a case's states and tops moved by a mean 0.01 eV (1% of their mean size) and at most 0.10 eV, in 174 cases, with two more k-points each way in rev-vdW-DF2. Lone atoms' formation energies then moved by a mean 0.01 eV (1% of their mean size) and at most 0.14 eV, in 171 cases. The Bader charges' grid wasn't tested.", "Our DFT code, a second code with its own datasets, differed on the energies between states and tops by a mean 0.02 eV (1% of their mean size) and at most 0.14 eV, in 122 cases, and in r²SCAN+rVV10 by a mean 0.02 eV (1% of their mean size) and at most 0.15 eV, in 122 cases. It didn't repeat the formation energies.", "On lattice sites, a larger slab moved those differences in rev-vdW-DF2 by a mean 0.11 eV (13% of their mean size) and at most 0.53 eV, in 18 cases, and the formation energies by a mean 0.09 eV (5% of their mean size) and at most 0.59 eV, in 20 cases.", "Between the atoms, a larger slab moved those differences in rev-vdW-DF2 by a mean 0.08 eV (4% of their mean size) and at most 0.37 eV, in 9 cases, and the formation energies by a mean 0.05 eV (4% of their mean size) and at most 0.20 eV, in 9 cases.", "With three times the starts, on the same potential, 1 of 119 states and 1 of 15 tops were new or over 0.05 eV lower."], "states": {"on the face": {"formation_energy_eV": {"from": "PH3 less 3/2 H2, in the gas", "rev-vdW-DF2": -1.36, "RPBE": -1.03, "BEEF-vdW": -1.3, "r²SCAN+rVV10": -1.48, "range": "0.45 eV, 35% of their mean size", "signs": "agree"}, "in_rev-vdW-DF2": {"depth_Å": -1.67, "height_over_the_clean_face's_outermost_atoms_Å": 0.78, "nearest_neighbours_Å": {"Al": [2.37, 2.38, 2.38]}, "bader_charge_e": -1.85, "largest_move_of_a_film_atom_Å": 0.52, "strain_energy_of_the_film_without_its_guests_on_the_structures_mesh_eV": 0.83, "wavenumbers_cm-1": "199 235 240", "it_and_its_neighbours_Å": "P 0.00 0.00 0.78; Al 1.06 1.84 -0.27; Al -2.13 -0.01 -0.27; Al 1.06 -1.85 -0.27"}}, "shallow": {"formation_energy_eV": {"from": "PH3 less 3/2 H2, in the gas", "rev-vdW-DF2": 0.14, "RPBE": 0.56, "BEEF-vdW": 0.4, "r²SCAN+rVV10": 0.26, "range": "0.42 eV, 124% of their mean size", "signs": "agree"}, "energy_over_that_on_the_face_eV": {"rev-vdW-DF2": 1.5, "RPBE": 1.59, "BEEF-vdW": 1.7, "r²SCAN+rVV10": 1.74, "range": "0.24 eV, 15% of their mean size", "signs": "agree"}, "in_rev-vdW-DF2": {"depth_Å": 1.64, "height_over_the_clean_face's_outermost_atoms_Å": -1.88, "nearest_neighbours_Å": {"Al": [2.35, 2.5, 2.5, 2.61, 2.61], "Sc": [2.7, 2.85, 2.85]}, "bader_charge_e": -2.35, "largest_move_of_a_film_atom_Å": 1.4, "strain_energy_of_the_film_without_its_guests_on_the_structures_mesh_eV": 2.13, "wavenumbers_cm-1": "221 234 324", "it_and_its_neighbours_Å": "P 0.00 0.00 -1.88; Al 0.96 1.66 -3.24; Al 0.29 -2.43 -2.40; Al -2.25 -0.96 -2.40; Al 1.14 -0.95 0.27; Al -1.40 0.51 0.27; Sc 1.12 1.94 -0.38; Sc 2.68 -0.69 -2.54; Sc -1.94 1.97 -2.54"}}, "deep": {"formation_energy_eV": {"from": "PH3 less 3/2 H2, in the gas", "rev-vdW-DF2": 0.97, "RPBE": 1.33, "BEEF-vdW": 1.22, "r²SCAN+rVV10": 1.14, "range": "0.36 eV, 31% of their mean size", "signs": "agree"}, "energy_over_that_on_the_face_eV": {"rev-vdW-DF2": 2.33, "RPBE": 2.37, "BEEF-vdW": 2.52, "r²SCAN+rVV10": 2.62, "range": "0.29 eV, 12% of their mean size", "signs": "agree"}, "in_rev-vdW-DF2": {"depth_Å": 4.0, "height_over_the_clean_face's_outermost_atoms_Å": -4.28, "nearest_neighbours_Å": {"Al": [2.27, 2.48, 2.48, 2.55, 2.55], "Sc": [2.77]}, "bader_charge_e": -2.46, "largest_move_of_a_film_atom_Å": 1.21, "strain_energy_of_the_film_without_its_guests_on_the_structures_mesh_eV": 2.42, "wavenumbers_cm-1": "234 235 356", "it_and_its_neighbours_Å": "P 0.00 0.00 -4.28; Al 0.92 -1.59 -5.61; Al 0.34 2.39 -4.81; Al -2.25 0.90 -4.81; Al -1.41 -0.60 -2.23; Al 1.23 0.93 -2.25; Sc 1.15 -1.98 -2.72"}}}, "barriers": {"rates": "By transition-state theory for one atom, at kT/h over the highest in free energy of the top and the two states, with no tunnelling or count of equivalent paths. Only that atom vibrates, harmonically and as in rev-vdW-DF2, with modes under 50 cm⁻¹ raised to that. At a top it has the two modes across its own motion.", "°C": [200, 300, 400], "from the face to the shallow state": {"route": "PET-MAD's route has 2 saddles, of which DFT tried the highest 1.", "inward": {"barrier_eV": {"rev-vdW-DF2": 1.58, "RPBE": 1.71, "BEEF-vdW": 1.79, "r²SCAN+rVV10": 1.92, "range": "0.34 eV, 19% of their mean size"}, "rev-vdW-DF2_zero_point_change_to_the_top_eV": -0.01, "rev-vdW-DF2_prefactor_at_300_°C_per_s": "4.2e+12", "log10_rate_constant_per_s": {"rev-vdW-DF2": [-4.1, -1.2, 0.9], "RPBE": [-5.5, -2.4, -0.1], "BEEF-vdW": [-6.4, -3.0, -0.7], "r²SCAN+rVV10": [-7.7, -4.2, -1.7], "range": [3.6, 3.0, 2.6]}}, "outward": {"no_single_barrier_or_rate": "In rev-vdW-DF2 on the structures' mesh, the route passes a minimum 1.15 eV under this state, at a depth of 0.3 Å, from which it has to climb 0.72 eV. That minimum would hold the atom, and the top's height wouldn't give the time that this way takes.", "top_over_this_state_eV": {"rev-vdW-DF2": 0.08, "RPBE": 0.12, "BEEF-vdW": 0.09, "r²SCAN+rVV10": 0.18, "range": "0.10 eV, 85% of their mean size"}}, "top_in_rev-vdW-DF2": {"depth_Å": 1.44, "height_over_the_clean_face's_outermost_atoms_Å": -1.43, "nearest_neighbours_Å": {"Al": [2.32, 2.46, 2.49, 2.55, 2.61], "Sc": [2.66]}, "bader_charge_e": -2.36, "largest_move_of_a_film_atom_Å": 0.92, "strain_energy_of_the_film_without_its_guests_on_the_structures_mesh_eV": 1.71, "wavenumbers_cm-1": "230 286", "it_and_its_neighbours_Å": "P 0.00 0.00 -1.43; Al 1.06 -1.26 -3.07; Al -1.98 0.92 -2.57; Al -1.18 -0.76 0.63; Al 1.57 0.93 0.35; Al 0.61 2.32 -2.45; Sc 1.41 -1.96 -0.32"}, "minima_on_its_two_sides_in_rev-vdW-DF2": {"outer": {"is": "with one of the film's atoms moved by over 1.5 Å", "depth_Å": 0.39, "eV_against_the_top_on_the_structures_mesh": -1.33}, "inner": {"is": "shallow", "depth_Å": 1.65, "eV_against_the_top_on_the_structures_mesh": -0.12}}}, "from the shallow state to the deep state": {"route": "PET-MAD's route has 5 saddles, of which DFT tried the highest 3.", "inward": {"no_single_barrier_or_rate": "In rev-vdW-DF2 on the structures' mesh, the route passes a minimum 1.15 eV under this state, at a depth of 0.3 Å, from which it has to climb 2.32 eV. That minimum would hold the atom, and the top's height wouldn't give the time that this way takes.", "top_over_this_state_eV": {"rev-vdW-DF2": 1.1, "RPBE": 1.06, "BEEF-vdW": 1.12, "r²SCAN+rVV10": 1.28, "range": "0.22 eV, 19% of their mean size"}}, "outward": {"no_single_barrier_or_rate": "In rev-vdW-DF2 on the structures' mesh, the route passes a minimum 1.47 eV under this state, at a depth of 2.4 Å, from which it has to climb 1.40 eV. That minimum would hold the atom, and the top's height wouldn't give the time that this way takes.", "top_over_this_state_eV": {"rev-vdW-DF2": 0.28, "RPBE": 0.29, "BEEF-vdW": 0.3, "r²SCAN+rVV10": 0.4, "range": "0.12 eV, 38% of their mean size"}}, "top_in_rev-vdW-DF2": {"depth_Å": 3.54, "height_over_the_clean_face's_outermost_atoms_Å": -3.75, "nearest_neighbours_Å": {"Al": [2.29, 2.43, 2.44, 2.47, 2.64], "Sc": [2.66, 2.78]}, "bader_charge_e": -2.39, "largest_move_of_a_film_atom_Å": 0.79, "strain_energy_of_the_film_without_its_guests_on_the_structures_mesh_eV": 1.9, "wavenumbers_cm-1": "235 280", "it_and_its_neighbours_Å": "P 0.00 0.00 -3.75; Al -1.53 0.35 -5.42; Al -0.19 -1.56 -1.90; Al 1.78 -1.18 -4.94; Al 0.00 1.94 -2.21; Al 1.68 1.74 -4.82; Sc -2.41 0.28 -2.64; Sc -0.86 -2.43 -4.79"}, "minima_on_its_two_sides_in_rev-vdW-DF2": {"outer": {"is": "with one of the film's atoms moved by over 1.5 Å", "depth_Å": 2.45, "eV_against_the_top_on_the_structures_mesh": -1.74}, "inner": {"is": "deep", "depth_Å": 4.0, "eV_against_the_top_on_the_structures_mesh": -0.27}}}}, "doubts": ["Some of these results are doubtful; see the notes after them."], "notes_on_the_results": {"doubts": ["The shallow state has one of the film's atoms 1.4 Å off its site, so its energy includes that rearrangement.", "The shallow state isn't the lowest that was found. A structure with one of the film's atoms moved by over 1.5 Å lies 1.15 eV lower, in rev-vdW-DF2 on the structures' mesh, and such structures weren't sought for themselves.", "The deep state has one of the film's atoms 1.2 Å off its site, so its energy includes that rearrangement.", "The deep state isn't the lowest that was found. A structure with one of the film's atoms moved by over 1.5 Å lies 1.47 eV lower, in rev-vdW-DF2 on the structures' mesh, and such structures weren't sought for themselves."]}, "run_times": ["rev-vdW-DF2 single points on a crystal at several volumes in VASP (4 atoms): 396 s on 16 vCPUs (AMD EPYC).", "RPBE single points on a crystal at several volumes in VASP (4 atoms): 30 s on 16 vCPUs (AMD EPYC).", "BEEF-vdW single points on a crystal at several volumes in VASP (4 atoms): 408 s on 16 vCPUs (AMD EPYC).", "r²SCAN+rVV10 single points on a crystal at several volumes in VASP (4 atoms): 170 s on 16 vCPUs (AMD EPYC).", "a search with the learned potential PET-MAD, 6 runs (72 to 73 atoms): 16 to 4,532 s each on 16 vCPUs (AMD EPYC).", "rev-vdW-DF2 relaxation of a slab in VASP, with the learned potential PET-MAD choosing the steps, 15 runs (72 to 73 atoms): 296 to 924 s each on 16 vCPUs (AMD EPYC, Intel Xeon).", "rev-vdW-DF2 single point on a slab in VASP, with Bader's charges by critic2, 6 runs (72 to 73 atoms): 544 to 950 s each on 16 vCPUs (AMD EPYC).", "RPBE, BEEF-vdW and r²SCAN+rVV10 single points on a slab in VASP, 6 runs (72 to 73 atoms): 2,858 to 5,582 s each on 16 vCPUs (AMD EPYC, Intel Xeon).", "rev-vdW-DF2 test for spin in VASP (72 atoms): 769 s on 16 vCPUs (AMD EPYC).", "rev-vdW-DF2 test for spin, force constants of a guest, and single point without it in VASP, 5 runs (73 atoms): 1,402 to 2,439 s each on 16 vCPUs (AMD EPYC, Intel Xeon).", "rev-vdW-DF2 search for a saddle in VASP, with the learned potential PET-MAD choosing the steps, 5 runs (73 atoms): 635 to 847 s each on 16 vCPUs (AMD EPYC, Intel Xeon).", "rev-vdW-DF2 relaxations from a saddle's two sides in VASP, with the learned potential PET-MAD choosing the steps, 2 runs (73 atoms): 888 to 1,870 s each on 16 vCPUs (AMD EPYC, Intel Xeon).", "rev-vdW-DF2 relaxation of a molecule, and its single points in four functionals, in VASP, 2 runs (2 to 4 atoms): 132 to 197 s each on 16 vCPUs (AMD EPYC)."]}